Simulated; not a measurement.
{"formula": "SrCa2Ti2O7", "space_group": "I4/mmm", "property": "lattice thermal conductivity", "of": {"temperature_K": 300}, "method": {"name": "harmonic phonons by finite displacements in r²SCAN", "program": "Our DFT code for the forces and phonopy 4.13 for the interpolation, with our own scripts for the force constants and sums", "known_error": "In our tests of r²SCAN, 11 of 136 crystals with a measured structure had an imaginary mode, and in 7 crystals whose lowest mode was at 20i to 73i cm⁻¹, VASP's lay within 9 cm⁻¹ of it."}, "notes": ["Wavevectors q are in the reciprocal axes of the conventional cell.", "The remaining notes are on the crystal's structure and ground state.", "The gap in r²SCAN is typically 20 to 30% too narrow, by our tests."], "structure": {"cell": {"a": 3.869, "c": 19.597}, "sites": [["Sr", "2a", 0, 0, 0], ["Ca", "4e", 0, 0, 0.1854], ["Ti", "4e", 0, 0, 0.3975], ["O", "2b", 0, 0, 0.5], ["O", "4e", 0, 0, 0.2998], ["O", "8g", 0, 0.5, 0.1013]], "relaxed_in": "r²SCAN", "starting_structure": "a calculated one, made by putting other elements into a structure from the Materials Project or the Crystallography Open Database and relaxing it with the learned potential PET-OMat"}, "values": {"conductivity_W_per_m_K": null}, "ground_state": {"method": "r²SCAN", "program": "our DFT code", "energy_above_hull_meV_per_atom": 21, "magnetic_order": "none"}, "notes_on_the_results": {"notes": ["No conductivity was calculated, since the Boltzmann equation needs every phonon to be real.", "There are imaginary modes at 1 of the 4 wavevectors that were calculated. The lowest calculated mode is 130i cm⁻¹ at q = (1/2, 1/2, 0). It has 83% of its kinetic energy on O and 17% on Ca. O moves furthest. So the crystal would distort at 0 K, unless zero-point motion prevents it. Heat can make such a structure stable, which harmonic phonons can't show."]}, "run_times": {"this_property": ["Our DFT code, r²SCAN single point (12 atoms, 200 k-points): 10 s on 4 vCPUs (AMD EPYC).", "Our DFT code, r²SCAN single point, 37 runs: from 8 s (12 atoms, 200 k-points) to 25 s (24 atoms, 100 k-points) on 16 vCPUs (AMD EPYC), summing to 9.5 min.", "Our DFT code, r²SCAN DFPT permittivity and Born charges with their ground state (12 atoms, 100 k-points, further k-points of its own for the field's response): 10 s on 16 vCPUs (AMD EPYC).", "phonopy, phonon spectrum and thermal properties from given force constants (12 atoms): 3 s on 4 vCPUs (AMD EPYC).", "phonopy, phonon density of states from given force constants (12 atoms): 4 s on 4 vCPUs (AMD EPYC).", "Together these used 2.6 vCPU-hours."]}}